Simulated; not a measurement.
{"formula": "Zn4InGaO7", "space_group": "P6_3/mmc", "property": "vacancy", "of": {"defect": "O vacancy", "site": ["O", "4e", 0, 0, 0.1114], "charge": 0}, "method": {"name": "r²SCAN supercell, relaxed in a fixed cell", "program": "dft", "known_error": "In 25 pure metals the vacancy's energy was 0.3 eV from the measured one on average and up to 1.1 eV off, and O's in twelve oxides 0.8 eV and up to 1.9; no alloy or metallic compound was checked, and of magnetic compounds only two oxides, whose O vacancies were 0.3 and 0.9 eV too high."}, "notes": ["It is in a supercell of 182 atoms that repeats every 8.7 Å.", "In the compound the chemical potential of O is at most its element's, and wherever it is lower, the vacancy costs less by as much.", "Only the neutral defect was calculated, though in a crystal with a gap a charged one may cost less.", "An element's sites are numbered in the order in which the structure lists them.", "The remaining notes are on the crystal's structure and ground state.", "The gap of an oxide of Zn, Cd, In or tetravalent Sn in r²SCAN is often half the real one."], "values": {"formation_energy_with_its_atom_put_in_its_element_eV": 4.24, "the_same_with_no_atom_moved_eV": 4.53, "element_as": "O₂ molecules", "change_of_net_moment_muB": 0.0}, "structure": {"cell": {"a": 3.279, "c": 32.833}, "sites": [["Zn", "4e", 0, 0, 0.1713], ["Zn", "4f", "1/3", "2/3", 0.0928], ["In", "2a", 0, 0, 0], ["Ga", "2c", "1/3", "2/3", 0.25], ["O", "2b", 0, 0, 0.25], ["O", "4e", 0, 0, 0.1114], ["O", "4f", "1/3", "2/3", 0.0331], ["O", "4f", "1/3", "2/3", 0.19]], "relaxed_in": "r²SCAN", "starting_structure": "a calculated one from the Materials Project"}, "ground_state": {"method": "r²SCAN", "program": "dft", "energy_above_hull_meV_per_atom": 13, "magnetic_order": "none"}, "notes_on_the_results": {"notes": ["Of the sites that DFT relaxed, the cheapest is O2.", "Relaxing moves the nearest atoms: 4 Zn by 0.16 to 0.30 Å inwards.", "The crystal's gap in r²SCAN is 1.54 eV, and the vacancy leaves 2.0 electrons in it, about 0.3 eV above the valence band.", "A learned potential (PET-OMat) gave DFT its first guesses, and found no other low minimum by pushing the atoms around this vacancy. Also relaxed: O3, 0.24 eV higher (its largest move is Zn's 0.30 Å and its highest filled level lies about 0.9 eV above the valence band); O4, 0.24 eV higher (its largest move is Ga's 0.32 Å, its shortest new contact is Zn–Zn at 2.78 Å and its highest filled level lies about 0.8 eV above the valence band); O1, 0.25 eV higher (its largest move is Ga's 0.14 Å and its highest filled level lies about 0.4 eV above the valence band)."]}, "run_times": {"this_property": ["Choice of a supercell: 2 s on 16 vCPUs (AMD EPYC).", "The learned potential PET-OMat, relaxations of a supercell with a vacancy (181 atoms, 4 defect positions): 2.6 min on 16 vCPUs (AMD EPYC).", "r²SCAN relaxation in a fixed cell, 6 runs (9 k-points): from 99 s (181 atoms, 5 steps) to 2.9 min (181 atoms, 10 steps) on 16 vCPUs, summing to 12 min.", "r²SCAN single point, 16 runs: from 15 s (26 atoms, 63 k-points) to 2.6 min (181 atoms, 9 k-points, spin-polarised) on 16 vCPUs, summing to 29 min.", "Together these used 12 vCPU-hours.", "Its runs, timed or not, include those on the perfect crystal, but not any shared ones behind its element's energy."]}}